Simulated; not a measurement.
{"title": "On bare α-Al₂O₃(0001), one Al atom takes 2 CF₃COO", "sort": "removal by an acid", "process": "A model of a step in thermal atomic layer etching. Materials and reagents are varied systematically, so this pair needn't be a known or workable etch.", "surface": "bare α-Al₂O₃(0001). The reacting atom is one of the top Al atoms, chosen for its low coordination. It starts with 3 O as neighbours.", "notation": "Each energy is that of its equation's right side less the left, so it's negative where energy is released. What isn't in square brackets is a gas.", "series": [{"series": "On oxides, a metal atom takes 2 CF₃COO", "what_changes": "the surface", "here": "bare α-Al₂O₃(0001)"}, {"series": "On bare α-Al₂O₃(0001), one Al atom takes 2 of an anionic ligand", "what_changes": "the ligand", "here": "CF₃COO"}, {"series": "On bare α-Al₂O₃(0001), one Al atom takes one CF₃COO after another", "what_changes": "their number", "here": 2}], "method": {"slab": "The slab was cut from the bulk crystal, with 4 Al–O₃–Al layers, of which the lowest is held. Its back is bare and relaxed. For this record DFT relaxed all but the 35 held atoms of the slab's 140 (Al₅₆O₈₄), in a periodic cell of 12.58 by 12.58 Å at 120° (1.37 nm²) that is 27.5 Å high.", "dft": "Plane-wave PAW DFT in our DFT code, with a cutoff of 570 eV (around which the plane waves fade out), the Γ point alone, Gaussian smearing of 0.02 eV and a dipole correction. Each gas is one molecule in a box, at the same cutoff. Structures were converged on r²SCAN+rVV10's own forces, to 0.03 eV/Å unless a doubt says otherwise, by our optimiser, in which a learned potential only chooses the next point. Each energy is then a single point with a search for lower electronic states, magnetic ones included. The values in HSE06-D3(BJ), rev-vdW-DF2, RPBE and ωB97M-V are such single points on r²SCAN+rVV10's structures, and not those methods' own minima or saddles. RPBE has no dispersion term, so can put a state that dispersion binds, as it does a large adsorbed molecule, far too high.", "search": "Each changed surface was searched with the potential PET-MAD-S 1.6, learned from r²SCAN without spin, with D3(BJ) added, in 480 to 528 relaxations from random starts, short hot dynamics, ligands placed anew, hops of anions and hops of protons. Only forms in which every ligand is whole and bonded to the reacting atom, and no other metal atom has moved by over 1.6 Å, were counted. Those counts include a deeper search, from new starts and with more moves of anions, for the surface with 1 CF₃COO on its Al atom and 1 H on its O atoms and the surface with 2 CF₃COO on its Al atom and 2 H on its O atoms. Molecules' shapes and spins were searched with the learned potential OrbMol-v2. DFT relaxed the lowest one or few of each, and its own lowest is given. A lower form may exist."}, "known_errors": ["This sort missed our check against whether acetylacetone etches oxide powders continuously, a little or not at all, which tests only an order. Over 9 cases, the energy of an atom's whole removal from one flat face in r²SCAN+rVV10 put 7 of 20 like pairs (35%) in the measured order, where the mark was 75% and chance gives 50%. So these energies alone don't tell which oxides an acid etches. No other acid was tested. Split afterwards, 4 of 6 pairs of one valence were right, but only 3 of the other 14. The likely reason is that these energies lack the entropy of the gas that is used up, and so favour a metal that takes more ligands.", "A search with twice the effort and another seed led DFT to a form of one of the changed surfaces over 0.1 eV lower in 11 of 46 repeated cases (by up to 1.33 eV). Those repeats were made without any deeper search. On halides, slabs with 1.5 to 2.1 times the atoms changed 12 cases' energies by 0.076 eV on average (2.1% of their mean size), and by at most 0.22. VASP, on the same structures and where it found the same total moments, changed 26 cases' energies by 0.035 eV on average (1.3% of their mean size), and by at most 0.18. A finer k-mesh changed 24 cases' energies by 0.007 eV on average (0.2% of their mean size), and by at most 0.08.", "With two or more ligands on the atom, one search alone can miss a far lower form. ", "Molecules and crystals passed our check of the changes between like cases, against measured or tabulated enthalpies, which include the vibrations that these energies lack. r²SCAN+rVV10's mean errors, with their shares of the enthalpies' mean size, were 0.17 eV (5%) for 19 sublimations of halides, 0.10 eV (9%) for 13 gaseous dimers and adducts, 0.31 eV (33%) for 9 gas reactions that each exchange two to four F for Cl (half of it from InF₃ alone) and 0.33 eV (35%) for 4 reactions that form gaseous acetylacetonates. In the first two groups its values mostly lie above the enthalpies. On r²SCAN+rVV10's structures the four shares were 4, 8, 50 and 52% in HSE06-D3(BJ); 11, 10, 39 and 46% in rev-vdW-DF2; 43, 42, 41 and 53% in RPBE; 4, 5, 35 and 24% in ωB97M-V.", "Energies are electronic ones, extrapolated to no smearing, with no zero-point, thermal or entropy terms and no spin–orbit coupling. They hold for this slab and coverage, and the slab's size wasn't varied for this case.", "These are differences between minima. No barrier was calculated, nor any decomposition of the ligands, and each gas is the one written molecule, though some would condense or form larger ones."], "values": [{"quantity": "energy to take up the last ligand from its acid", "definition": "[the surface with 1 CF₃COO on its Al atom and 1 H on its O atoms] + CF₃COOH → [the surface with 2 CF₃COO on its Al atom and 2 H on its O atoms]", "eV": {"r²SCAN+rVV10": -3.15, "HSE06-D3(BJ)": -3.06, "rev-vdW-DF2": -2.95, "RPBE": -2.57, "ωB97M-V": -3.15}, "agreement": "The 4 methods with dispersion agree on the sign, and span 0.20 eV, or 6% of r²SCAN+rVV10's value. RPBE, without dispersion, has the same sign as r²SCAN+rVV10."}], "notes": ["In the search for the surface with 2 CF₃COO on its Al atom and 2 H on its O atoms, the learned potential met a form 0.60 eV below its own lowest, in which a ligand broke up or bonded to another atom than a metal's, and which DFT didn't calculate. That form was passed over, so the state may be metastable.", "With 2 CF₃COO, the Al atom has moved 2.8 Å from its site."], "states": {"about": "All of these are r²SCAN+rVV10's, unless a key names another method. An atom's number is its place in the cell, and a bonded neighbour is any atom within about 1.3 times the sum of the covalent radii. A slab's gap and edges are those of the whole thin slab at its k-points, surface states and underside included, so they aren't the material's own. The dipole is the whole cell's, and is positive where its positive end is on top. Numbers differ from state to state. Positions are those of the reacting atom, its ligands and their bonded neighbours, or of the atoms around a vacancy, with the vacuum along +z.", "each": [{"state": "the starting surface", "formula": "Al₅₆O₈₄", "bonded_neighbours_Å": {"Al139": "O130 1.69, O126 1.69, O118 1.69"}, "bonds_that_tie_it_to_the_surface_Å": {"Al139": [1.69, 1.69, 1.69]}, "bader_charges_e": {"Al139": 2.55}, "gap_eV": {"r²SCAN+rVV10": 5.37, "HSE06-D3(BJ)": 6.18}, "band_edges_from_the_vacuum_eV": {"r²SCAN+rVV10": {"highest_filled": -6.65, "lowest_empty": -1.28}, "HSE06-D3(BJ)": {"highest_filled": -7.37, "lowest_empty": -1.19}}, "dipole_e_Å": 0.01, "positions_Å": "O118 10.56 3.56 12.62; O126 8.71 5.81 12.62; O130 7.69 3.08 12.62; Al139 8.98 4.15 12.76"}, {"state": "the surface with 1 CF₃COO on its Al atom and 1 H on its O atoms", "formula": "Al₅₆C₂HO₈₆F₃", "other_starts_relaxed_by_dft_lie_higher_by_eV": [0.09, 0.11, 0.14], "bonded_neighbours_Å": {"Al139": "O130 1.72, O118 1.74, O126 1.75, O141 1.84", "H148": "O133 0.99"}, "bonds_that_tie_it_to_the_surface_Å": {"Al139": [1.72, 1.74, 1.75]}, "ligands'_bonds_to_metal_atoms_Å": ["CF₃COO: O141–Al139 1.84, F146–Al140 2.01"], "rise_from_its_starting_place_Å": 0.41, "bader_charges_e": {"Al139": 2.59, "O141": -1.36, "O147": -1.22, "sum over the ligands": -0.9}, "gap_eV": {"r²SCAN+rVV10": 4.48, "HSE06-D3(BJ)": 5.78}, "dipole_e_Å": -0.27}, {"state": "the surface with 2 CF₃COO on its Al atom and 2 H on its O atoms", "formula": "Al₅₆C₄H₂O₈₈F₆", "other_starts_relaxed_by_dft_lie_higher_by_eV": [0.21, 0.3, 0.51, 0.54, 0.61, 0.74], "bonded_neighbours_Å": {"Al139": "O130 1.74, O123 1.81, O116 1.85, O149 1.87, O156 1.93", "H141": "O126 0.97", "H142": "O118 0.96"}, "bonds_that_tie_it_to_the_surface_Å": {"Al139": [1.74, 1.81, 1.85]}, "ligands'_bonds_to_metal_atoms_Å": ["CF₃COO: O143–Al137 1.85, O149–Al139 1.87", "CF₃COO: O150–Al136 1.85, O156–Al139 1.93"], "rise_from_its_starting_place_Å": 0.98, "bader_charges_e": {"Al139": 2.6, "O143": -1.33, "O149": -1.35, "O150": -1.34, "O156": -1.32, "sum over the ligands": -1.79}, "gap_eV": {"r²SCAN+rVV10": 3.86, "HSE06-D3(BJ)": 5.12}, "band_edges_from_the_vacuum_eV": {"r²SCAN+rVV10": {"highest_filled": -6.84, "lowest_empty": -2.98}, "HSE06-D3(BJ)": {"highest_filled": -7.62, "lowest_empty": -2.5}}, "dipole_e_Å": -0.18, "positions_Å": "O116 5.99 5.08 12.75; O118 10.48 3.59 12.56; O123 5.05 2.62 13.04; O126 8.69 5.77 12.60; O130 7.53 3.18 12.47; Al136 5.36 0.87 13.22; Al137 4.39 5.79 13.13; Al139 6.41 3.58 13.75; H141 8.93 4.83 12.64; H142 10.57 3.31 13.48; O143 4.41 5.89 14.97; C144 5.23 5.30 15.71; C145 5.28 5.71 17.20; F146 5.20 4.62 17.97; F147 6.44 6.33 17.44; F148 4.28 6.53 17.51; O149 6.05 4.41 15.38; O150 5.76 0.61 15.01; C151 6.81 1.21 15.37; C152 7.74 0.47 16.35; F153 8.30 1.31 17.22; F154 7.11 -0.49 17.01; F155 8.74 -0.10 15.63; O156 7.22 2.31 14.96"}, {"state": "CF₃COOH", "formula": "C₂HO₂F₃", "bonded_neighbours_Å": {"H1": "O2 0.97"}, "bader_charges_e": {"H1": 0.61, "O8": -1.18}}]}, "run_times": ["r²SCAN+rVV10 relaxation in our DFT code, with the learned potential PET-MAD choosing the steps, 12 runs (140 to 156 atoms): 36 to 249 s each on 16 vCPUs (AMD EPYC, Intel Xeon).", "r²SCAN+rVV10 single point in our DFT code, with a search for lower electronic states, 12 runs (140 to 156 atoms): 47 to 168 s each on 16 vCPUs (AMD EPYC, Intel Xeon).", "search for low forms with the learned potential PET-MAD and D3(BJ), 6 runs (142 to 156 atoms): 1,704 to 5,005 s each on 16 vCPUs (AMD EPYC, Intel Xeon).", "search for low forms with the learned potential PET-MAD and D3(BJ) (140 atoms): 2,277 s on 32 vCPUs (Intel Xeon).", "rev-vdW-DF2 single point in our DFT code, with a search for lower electronic states, 3 runs (140 to 156 atoms): 32 to 102 s each on 16 vCPUs (AMD EPYC, AMD EPYC 9755).", "RPBE single point in our DFT code, with a search for lower electronic states, 3 runs (140 to 156 atoms): 20 to 56 s each on 16 vCPUs (AMD EPYC, Intel Xeon).", "HSE06-D3(BJ) single point in our DFT code, with a search for lower electronic states (140 atoms): 16 s on one H200.", "ωB97M-V single point in our DFT code, with a search for lower electronic states (140 atoms): 20 s on one H200.", "HSE06-D3(BJ) single point in our DFT code, with a search for lower electronic states, 2 runs (148 to 156 atoms): 339 to 442 s each on 16 vCPUs (Intel Xeon).", "ωB97M-V single point in our DFT code, with a search for lower electronic states, 2 runs (148 to 156 atoms): 1,079 to 1,339 s each on 16 vCPUs (AMD EPYC 9755, Intel Xeon).", "search for a molecule's low forms with the learned potential OrbMol-v2 (8 atoms): 22 s on 8 vCPUs (AMD EPYC).", "r²SCAN+rVV10 relaxation of a molecule in our DFT code, with the learned potential OrbMol-v2 choosing the steps (8 atoms): 20 s on 16 vCPUs (AMD EPYC).", "r²SCAN+rVV10 single point of a molecule in our DFT code, with a search for lower electronic states (8 atoms): 38 s on 8 vCPUs (AMD EPYC).", "rev-vdW-DF2 single point of a molecule in our DFT code, with a search for lower electronic states (8 atoms): 27 s on 8 vCPUs (AMD EPYC).", "RPBE single point of a molecule in our DFT code, with a search for lower electronic states (8 atoms): 14 s on 8 vCPUs (AMD EPYC).", "HSE06-D3(BJ) single point of a molecule in our DFT code, with a search for lower electronic states (8 atoms): 15 s on one H200.", "ωB97M-V single point of a molecule in our DFT code, with a search for lower electronic states (8 atoms): 19 s on one H200."]}